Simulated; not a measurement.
{"material": "amorphous Ta₀.₇Lu₀.₃O₂.₂ on 4H-SiC", "family": "amorphous insulators on GaN and silicon carbide", "design": {"channel": "4H-SiC", "host": "Ta", "guest": "Lu", "share": 0.3, "nitrogen": 0}, "what": "one periodic stack of amorphous Ta₀.₇Lu₀.₃O₂.₂ and 4H-SiC(0001), with two interfaces", "formula": "Lu9Ta21C120H24O78Si120", "method": "Quenched from the melt with the learned potential PET-MAD, and partly relaxed in r²SCAN with the channel's inner planes held. The barriers use this stack's line-up, HSE06 edges for the channel, and dielectric-dependent PBE0 edges for the vibrating glass. The channel is two mirrored halves, whose backs are capped with hydrogen and face each other across a gap.", "check_against_measurements": {"summary": "Barriers for holes were compared with 18 photoemission values from three groups, mostly of simple oxides on GaN. A change of insulator within one group's values was 0.63 eV off, against 1.03 eV for predicting no change, but among the metal oxides alone it was hardly better than predicting no change. Barriers for electrons failed the same check (1.6 eV off, no better than no change), and oxynitrides, the interface's own dipole and the other properties are unchecked.", "properties": {"barrier for holes": {"bar": "missed, with an error in a change of 0.63 eV, where 0.5 was allowed and predicting no change gives 1.03", "least_change_taken_as_resolved": "0.65 eV"}}, "failed": {"barrier for electrons": "an error in a change of 1.63 eV, against a bar of 0.50 and 1.60 for predicting no change"}}, "known_limit": "Against 12 measured cases on GaN and SiC, ten of this method's conduction edges were within about 0.8 eV, as often high as low. MgO's was about 3 eV too low, and that of an oxide of Al and Ti 1.5 eV too high. So a change in the barrier for electrons between insulators was no better than predicting none.", "caveats": ["By our own rule, a cell is partly crystallised if its cations' strongest Bragg peak is over half a perfect crystal's. Glassy ones have 0.15 to 0.4 of it, and some lie between.", "The hybrid's gaps of these glasses can miss those of real films by about 2 eV either way. Silica's is 9.9 eV against a measured 8.9 (Afanas'ev and Stesmans, 2000), and MgO's barriers on GaN are 2.3 eV for holes and 0.1 for electrons, against a measured 1.2 and 2.8 (Supardan and colleagues, 2019)."], "quench_ps": 13.8, "partly_crystallised": false, "strongest_bragg_peak_of_the_cations": 0.425, "barriers_ev": {"electrons": 0.447, "holes": 2.074}, "r2scan_gap_at_one_k_point_ev": 2.613, "largest_force_left_ev_angstrom": 0.703, "structure_from_learned_potential": {"lattice_angstrom": [[9.228, 5.328, 0.0], [-9.228, 5.328, 0.0], [0.0, 0.0, 44.488]], "sites_fractional": [["Si", 0.0035, 0.5038, 0.6168], ["Si", 0.1718, 0.8399, 0.6168], ["Si", 0.0071, 0.0034, 0.6144], ["Si", 0.1658, 0.331, 0.6158], ["Si", 0.3366, 0.6653, 0.6191], ["Si", 0.3405, 0.1722, 0.6151], ["Si", 0.5001, 0.4972, 0.6162], ["Si", 0.6722, 0.8341, 0.6166], ["Si", 0.5001, 0.0008, 0.6172], ["Si", 0.6709, 0.3379, 0.6146], ["Si", 0.8377, 0.6705, 0.6159], ["Si", 0.8358, 0.1686, 0.6161], ["C", 0.1728, 0.6711, 0.6035], ["C", 0.3373, 0.0034, 0.6017], ["C", 0.172, 0.1695, 0.6011], ["C", 0.3337, 0.4997, 0.603], ["C", 0.5031, 0.8337, 0.6038], ["C", 0.5039, 0.3363, 0.6006], ["C", 0.668, 0.6664, 0.6026], ["C", 0.8366, 0.0016, 0.6021], ["C", 0.6683, 0.1669, 0.6029], ["C", 0.8379, 0.5044, 0.6016], ["C", 0.0038, 0.8352, 0.6017], ["C", 0.0011, 0.3349, 0.6021], ["Si", 0.1682, 0.6676, 0.5603], ["Si", 0.334, 0.0004, 0.5595], ["Si", 0.1678, 0.1673, 0.559], ["Si", 0.3332, 0.5002, 0.56], ["Si", 0.5, 0.8331, 0.5603], ["Si", 0.5004, 0.3339, 0.5589], ["Si", 0.6666, 0.6663, 0.5597], ["Si", 0.8335, 0.0002, 0.5594], ["Si", 0.6667, 0.1663, 0.5597], ["Si", 0.8343, 0.5011, 0.5594], ["Si", 0.0008, 0.8334, 0.5593], ["Si", 1.0, 0.3336, 0.5596], ["C", 0.1667, 0.5, 0.5454], ["C", 0.3333, 0.8333, 0.5454], ["C", 0.1667, 1.0, 0.5454], ["C", 0.3333, 0.3333, 0.5454], ["C", 0.5, 0.6667, 0.5454], ["C", 0.5, 0.1667, 0.5454], ["C", 0.6667, 0.5, 0.5454], ["C", 0.8333, 0.8333, 0.5454], ["C", 0.6667, 1.0, 0.5454], ["C", 0.8333, 0.3333, 0.5454], ["C", 0.0, 0.6667, 0.5454], ["C", 0.0, 0.1667, 0.5454], ["Si", 0.1667, 0.5, 0.5028], ["Si", 0.3333, 0.8333, 0.5028], ["Si", 0.1667, 1.0, 0.5028], ["Si", 0.3333, 0.3333, 0.5028], ["Si", 0.5, 0.6667, 0.5028], ["Si", 0.5, 0.1667, 0.5028], ["Si", 0.6667, 0.5, 0.5028], ["Si", 0.8333, 0.8333, 0.5028], ["Si", 0.6667, 1.0, 0.5028], ["Si", 0.8333, 0.3333, 0.5028], ["Si", 0.0, 0.6667, 0.5028], ["Si", 0.0, 0.1667, 0.5028], ["C", 0.1667, 0.6667, 0.4886], ["C", 0.3333, 0.0, 0.4886], ["C", 0.1667, 0.1667, 0.4886], ["C", 0.3333, 0.5, 0.4886], ["C", 0.5, 0.8333, 0.4886], ["C", 0.5, 0.3333, 0.4886], ["C", 0.6667, 0.6667, 0.4886], ["C", 0.8333, 0.0, 0.4886], ["C", 0.6667, 0.1667, 0.4886], ["C", 0.8333, 0.5, 0.4886], ["C", 0.0, 0.8333, 0.4886], ["C", 0.0, 0.3333, 0.4886], ["Si", 0.1667, 0.6667, 0.4462], ["Si", 0.3333, 0.0, 0.4462], ["Si", 0.1667, 0.1667, 0.4462], ["Si", 0.3333, 0.5, 0.4462], ["Si", 0.5, 0.8333, 0.4462], ["Si", 0.5, 0.3333, 0.4462], ["Si", 0.6667, 0.6667, 0.4462], ["Si", 0.8333, 0.0, 0.4462], ["Si", 0.6667, 0.1667, 0.4462], ["Si", 0.8333, 0.5, 0.4462], ["Si", 0.0, 0.8333, 0.4462], ["Si", 0.0, 0.3333, 0.4462], ["C", 1.0, 0.5, 0.4322], ["C", 0.1667, 0.8333, 0.4322], ["C", 0.0, 0.0, 0.4322], ["C", 0.1667, 0.3333, 0.4322], ["C", 0.3333, 0.6667, 0.4322], ["C", 0.3333, 0.1667, 0.4322], ["C", 0.5, 0.5, 0.4322], ["C", 0.6667, 0.8333, 0.4322], ["C", 0.5, 1.0, 0.4322], ["C", 0.6667, 0.3333, 0.4322], ["C", 0.8333, 0.6667, 0.4322], ["C", 0.8333, 0.1667, 0.4322], ["Si", 1.0, 0.5, 0.3896], ["Si", 0.1667, 0.8333, 0.3896], ["Si", 0.0, 0.0, 0.3896], ["Si", 0.1667, 0.3333, 0.3896], ["Si", 0.3333, 0.6667, 0.3896], ["Si", 0.3333, 0.1667, 0.3896], ["Si", 0.5, 0.5, 0.3896], ["Si", 0.6667, 0.8333, 0.3896], ["Si", 0.5, 1.0, 0.3896], ["Si", 0.6667, 0.3333, 0.3896], ["Si", 0.8333, 0.6667, 0.3896], ["Si", 0.8333, 0.1667, 0.3896], ["C", 0.1667, 0.6667, 0.3754], ["C", 0.3333, 0.0, 0.3754], ["C", 0.1667, 0.1667, 0.3754], ["C", 0.3333, 0.5, 0.3754], ["C", 0.5, 0.8333, 0.3754], ["C", 0.5, 0.3333, 0.3754], ["C", 0.6667, 0.6667, 0.3754], ["C", 0.8333, 0.0, 0.3754], ["C", 0.6667, 0.1667, 0.3754], ["C", 0.8333, 0.5, 0.3754], ["C", 0.0, 0.8333, 0.3754], ["C", 0.0, 0.3333, 0.3754], ["H", 0.1667, 0.6667, 0.3514], ["H", 0.3333, 0.0, 0.3514], ["H", 0.1667, 0.1667, 0.3514], ["H", 0.3333, 0.5, 0.3514], ["H", 0.5, 0.8333, 0.3514], ["H", 0.5, 0.3333, 0.3514], ["H", 0.6667, 0.6667, 0.3514], ["H", 0.8333, 0.0, 0.3514], ["H", 0.6667, 0.1667, 0.3514], ["H", 0.8333, 0.5, 0.3514], ["H", 0.0, 0.8333, 0.3514], ["H", 0.0, 0.3333, 0.3514], ["Si", 0.9975, 0.4933, 0.9991], ["Si", 0.1638, 0.8321, 0.9998], ["Si", 0.0014, 0.0011, 0.9974], ["Si", 0.1671, 0.3323, 0.0018], ["Si", 0.3317, 0.6677, 0.9988], ["Si", 0.3345, 0.1714, 0.0009], ["Si", 0.4991, 0.504, 0.0011], ["Si", 0.6642, 0.8299, 0.0002], ["Si", 0.4966, 0.0027, 0.9992], ["Si", 0.6658, 0.3345, 0.9965], ["Si", 0.8297, 0.6678, 0.0009], ["Si", 0.8282, 0.1637, 0.0029], ["C", 0.1636, 0.6638, 0.0132], ["C", 0.3295, 0.0005, 0.0143], ["C", 0.165, 0.165, 0.0145], ["C", 0.3322, 0.5023, 0.0147], ["C", 0.4984, 0.8344, 0.0132], ["C", 0.5028, 0.3371, 0.0136], ["C", 0.6647, 0.6664, 0.0156], ["C", 0.8329, 0.9976, 0.0134], ["C", 0.6634, 0.1693, 0.0141], ["C", 0.8324, 0.499, 0.0127], ["C", 0.9983, 0.8345, 0.0137], ["C", 0.9987, 0.331, 0.0148], ["Si", 0.1661, 0.6661, 0.0561], ["Si", 0.3325, 1.0, 0.0564], ["Si", 0.1659, 0.1655, 0.0566], ["Si", 0.3334, 0.5009, 0.0568], ["Si", 0.4995, 0.8334, 0.056], ["Si", 0.5014, 0.334, 0.0562], ["Si", 0.6663, 0.6665, 0.0572], ["Si", 0.8336, 0.9991, 0.0563], ["Si", 0.6655, 0.1677, 0.0564], ["Si", 0.8328, 0.4992, 0.0558], ["Si", 0.0, 0.8342, 0.0562], ["Si", 0.0, 0.3334, 0.057], ["C", 0.1667, 0.5, 0.0706], ["C", 0.3333, 0.8333, 0.0706], ["C", 0.1667, 1.0, 0.0706], ["C", 0.3333, 0.3333, 0.0706], ["C", 0.5, 0.6667, 0.0706], ["C", 0.5, 0.1667, 0.0706], ["C", 0.6667, 0.5, 0.0706], ["C", 0.8333, 0.8333, 0.0706], ["C", 0.6667, 1.0, 0.0706], ["C", 0.8333, 0.3333, 0.0706], ["C", 0.0, 0.6667, 0.0706], ["C", 0.0, 0.1667, 0.0706], ["Si", 0.1667, 0.5, 0.1132], ["Si", 0.3333, 0.8333, 0.1132], ["Si", 0.1667, 1.0, 0.1132], ["Si", 0.3333, 0.3333, 0.1132], ["Si", 0.5, 0.6667, 0.1132], ["Si", 0.5, 0.1667, 0.1132], ["Si", 0.6667, 0.5, 0.1132], ["Si", 0.8333, 0.8333, 0.1132], ["Si", 0.6667, 1.0, 0.1132], ["Si", 0.8333, 0.3333, 0.1132], ["Si", 0.0, 0.6667, 0.1132], ["Si", 0.0, 0.1667, 0.1132], ["C", 0.1667, 0.6667, 0.1274], ["C", 0.3333, 0.0, 0.1274], ["C", 0.1667, 0.1667, 0.1274], ["C", 0.3333, 0.5, 0.1274], ["C", 0.5, 0.8333, 0.1274], ["C", 0.5, 0.3333, 0.1274], ["C", 0.6667, 0.6667, 0.1274], ["C", 0.8333, 0.0, 0.1274], ["C", 0.6667, 0.1667, 0.1274], ["C", 0.8333, 0.5, 0.1274], ["C", 0.0, 0.8333, 0.1274], ["C", 0.0, 0.3333, 0.1274], ["Si", 0.1667, 0.6667, 0.1698], ["Si", 0.3333, 0.0, 0.1698], ["Si", 0.1667, 0.1667, 0.1698], ["Si", 0.3333, 0.5, 0.1698], ["Si", 0.5, 0.8333, 0.1698], ["Si", 0.5, 0.3333, 0.1698], ["Si", 0.6667, 0.6667, 0.1698], ["Si", 0.8333, 0.0, 0.1698], ["Si", 0.6667, 0.1667, 0.1698], ["Si", 0.8333, 0.5, 0.1698], ["Si", 0.0, 0.8333, 0.1698], ["Si", 0.0, 0.3333, 0.1698], ["C", 1.0, 0.5, 0.1838], ["C", 0.1667, 0.8333, 0.1838], ["C", 0.0, 0.0, 0.1838], ["C", 0.1667, 0.3333, 0.1838], ["C", 0.3333, 0.6667, 0.1838], ["C", 0.3333, 0.1667, 0.1838], ["C", 0.5, 0.5, 0.1838], ["C", 0.6667, 0.8333, 0.1838], ["C", 0.5, 1.0, 0.1838], ["C", 0.6667, 0.3333, 0.1838], ["C", 0.8333, 0.6667, 0.1838], ["C", 0.8333, 0.1667, 0.1838], ["Si", 1.0, 0.5, 0.2264], ["Si", 0.1667, 0.8333, 0.2264], ["Si", 0.0, 0.0, 0.2264], ["Si", 0.1667, 0.3333, 0.2264], ["Si", 0.3333, 0.6667, 0.2264], ["Si", 0.3333, 0.1667, 0.2264], ["Si", 0.5, 0.5, 0.2264], ["Si", 0.6667, 0.8333, 0.2264], ["Si", 0.5, 1.0, 0.2264], ["Si", 0.6667, 0.3333, 0.2264], ["Si", 0.8333, 0.6667, 0.2264], ["Si", 0.8333, 0.1667, 0.2264], ["C", 0.1667, 0.6667, 0.2406], ["C", 0.3333, 0.0, 0.2406], ["C", 0.1667, 0.1667, 0.2406], ["C", 0.3333, 0.5, 0.2406], ["C", 0.5, 0.8333, 0.2406], ["C", 0.5, 0.3333, 0.2406], ["C", 0.6667, 0.6667, 0.2406], ["C", 0.8333, 0.0, 0.2406], ["C", 0.6667, 0.1667, 0.2406], ["C", 0.8333, 0.5, 0.2406], ["C", 0.0, 0.8333, 0.2406], ["C", 0.0, 0.3333, 0.2406], ["H", 0.1667, 0.6667, 0.2646], ["H", 0.3333, 0.0, 0.2646], ["H", 0.1667, 0.1667, 0.2646], ["H", 0.3333, 0.5, 0.2646], ["H", 0.5, 0.8333, 0.2646], ["H", 0.5, 0.3333, 0.2646], ["H", 0.6667, 0.6667, 0.2646], ["H", 0.8333, 0.0, 0.2646], ["H", 0.6667, 0.1667, 0.2646], ["H", 0.8333, 0.5, 0.2646], ["H", 0.0, 0.8333, 0.2646], ["H", 0.0, 0.3333, 0.2646], ["O", 0.7813, 0.1481, 0.7349], ["O", 0.4544, 0.9385, 0.8554], ["Ta", 0.759, 0.7475, 0.6863], ["O", 0.0663, 0.6563, 0.8445], ["Ta", 0.6666, 0.3223, 0.808], ["O", 0.3413, 0.1924, 0.7785], ["O", 0.6697, 0.3406, 0.9586], ["O", 0.4542, 0.7788, 0.7353], ["O", 0.1455, 0.5566, 0.7117], ["O", 0.1941, 0.924, 0.8266], ["O", 0.82, 0.1655, 0.9665], ["Ta", 0.6414, 0.6501, 0.8136], ["O", 0.6785, 0.9204, 0.7758], ["O", 0.8778, 0.442, 0.911], ["Ta", 0.1463, 0.5116, 0.7524], ["O", 0.9758, 0.0359, 0.7571], ["O", 0.8462, 0.6901, 0.6529], ["O", 0.0804, 0.2582, 0.7066], ["O", 0.4912, 0.4788, 0.6533], ["Ta", 0.5915, 0.124, 0.8704], ["O", 0.8208, 0.8458, 0.9172], ["O", 0.0037, 0.5105, 0.6527], ["Lu", 0.4903, 0.8278, 0.6865], ["O", 0.34, 0.6738, 0.8708], ["O", 0.8696, 0.9543, 0.7008], ["O", 0.3595, 0.1832, 0.652], ["Ta", 0.052, 0.9371, 0.736], ["O", 0.6975, 0.9955, 0.8718], ["O", 0.4956, 0.1839, 0.6995], ["Ta", 0.8431, 0.0966, 0.7704], ["O", 0.8447, 0.4771, 0.8168], ["Lu", 0.4494, 0.403, 0.7572], ["Ta", 0.0102, 0.0064, 0.9148], ["Lu", 0.922, 0.4538, 0.8617], ["O", 0.4303, 0.9459, 0.7836], ["O", 0.8315, 0.7327, 0.8028], ["Ta", 0.4666, 0.7853, 0.775], ["O", 0.675, 0.3591, 0.8701], ["Ta", 0.654, 0.3681, 0.913], ["O", 0.9883, 0.3278, 0.7656], ["Ta", 0.8885, 0.2821, 0.9329], ["O", 0.6449, 0.6891, 0.8563], ["Ta", 0.8117, 0.3432, 0.7477], ["O", 0.2462, 0.6588, 0.7819], ["O", 0.5743, 0.4504, 0.8121], ["Lu", 0.9594, 0.5826, 0.6912], ["O", 0.6557, 0.3732, 0.7647], ["O", 0.4847, 0.9914, 0.6543], ["O", 0.2784, 0.4502, 0.7477], ["O", 0.6675, 0.3485, 0.6507], ["Ta", 0.3162, 0.3417, 0.9354], ["Lu", 0.2244, 0.8189, 0.87], ["O", 0.1506, 0.3122, 0.6527], ["O", 0.506, 0.4236, 0.9159], ["Ta", 0.6597, 0.6744, 0.9335], ["O", 0.5267, 0.7671, 0.8208], ["O", 0.019, 0.3225, 0.8625], ["O", 0.3429, 0.1931, 0.9643], ["O", 0.486, 0.0138, 0.9638], ["O", 0.66, 0.8047, 0.9641], ["O", 0.8443, 0.1653, 0.6538], ["Ta", 0.3289, 0.0163, 0.6816], ["O", 0.7612, 0.5848, 0.9126], ["O", 0.2185, 0.1667, 0.9146], ["O", 0.988, 0.4707, 0.9621], ["O", 0.3299, 0.8752, 0.7035], ["O", 0.9137, 0.1132, 0.8127], ["Ta", 0.9731, 0.1318, 0.6773], ["O", 0.3469, 0.6553, 0.6565], ["O", 0.4756, 0.1623, 0.8994], ["O", 0.8174, 0.669, 0.9644], ["O", 0.491, 0.1636, 0.8281], ["Lu", 0.2739, 0.453, 0.6904], ["O", 0.4155, 0.38, 0.7092], ["O", 0.682, 0.8315, 0.6539], ["O", 0.9737, 0.1857, 0.9173], ["Lu", 0.981, 0.663, 0.9333], ["O", 0.1396, 0.8921, 0.7672], ["Lu", 0.3294, 0.0141, 0.9354], ["O", 0.1822, 0.8672, 0.6533], ["O", 0.7073, 0.5404, 0.6974], ["O", 0.98, 0.0332, 0.8722], ["O", 0.1577, 0.8265, 0.9632], ["O", 0.326, 0.6663, 0.9617], ["Ta", 0.3179, 0.6688, 0.9187], ["O", 0.5327, 0.7143, 0.9085], ["O", 0.7279, 0.2066, 0.7861], ["O", 0.8141, 0.3777, 0.7079], ["Ta", 0.8972, 0.1328, 0.8532], ["O", 0.9316, 0.7631, 0.7152], ["O", 0.7119, 0.1876, 0.9097], ["Ta", 0.5491, 0.3671, 0.6812], ["O", 0.1348, 0.6356, 0.9062], ["O", 0.1801, 0.333, 0.9656], ["Lu", 0.0184, 0.6982, 0.8008], ["O", 0.3786, 0.8679, 0.9113], ["O", 0.7563, 0.219, 0.843], ["Ta", 0.3347, 0.0377, 0.7991], ["O", 0.0119, 0.0066, 0.9604], ["O", 0.0207, 0.0193, 0.6511], ["O", 0.9642, 0.5452, 0.7573], ["O", 0.2719, 0.4657, 0.9147], ["O", 0.0995, 0.8848, 0.9071], ["O", 0.5277, 0.6248, 0.777], ["Ta", 0.5374, 0.7903, 0.8636], ["O", 0.4966, 0.5144, 0.964], ["O", 0.1924, 0.0443, 0.7079], ["O", 0.5849, 0.6961, 0.7026]]}, "structure_after_r2scan": {"lattice_angstrom": [[9.228, 5.328, 0.0], [-9.228, 5.328, 0.0], [0.0, 0.0, 44.488]], "sites_fractional": [["Si", 0.0029, 0.5027, 0.617], ["Si", 0.1717, 0.8392, 0.6168], ["Si", 0.0073, 0.003, 0.6134], ["Si", 0.1667, 0.331, 0.6152], ["Si", 0.3383, 0.6691, 0.6189], ["Si", 0.3404, 0.1714, 0.615], ["Si", 0.5002, 0.4993, 0.6149], ["Si", 0.6733, 0.8346, 0.6165], ["Si", 0.501, 0.002, 0.6179], ["Si", 0.6697, 0.3383, 0.6154], ["Si", 0.8365, 0.6688, 0.6152], ["Si", 0.8362, 0.1673, 0.6158], ["C", 0.172, 0.6705, 0.6038], ["C", 0.3377, 0.003, 0.6018], ["C", 0.173, 0.1697, 0.6007], ["C", 0.3333, 0.5015, 0.6028], ["C", 0.5043, 0.8358, 0.6039], ["C", 0.5036, 0.3362, 0.6005], ["C", 0.6681, 0.6671, 0.6019], ["C", 0.8368, 0.0015, 0.6015], ["C", 0.6689, 0.1681, 0.6035], ["C", 0.8372, 0.5026, 0.6018], ["C", 0.0038, 0.8342, 0.6015], ["C", 0.0013, 0.3345, 0.6021], ["Si", 0.168, 0.6675, 0.5604], ["Si", 0.3342, 0.0003, 0.5596], ["Si", 0.1682, 0.1675, 0.5588], ["Si", 0.3328, 0.5004, 0.5598], ["Si", 0.5003, 0.8335, 0.5604], ["Si", 0.5005, 0.3338, 0.5589], ["Si", 0.6668, 0.6666, 0.5594], ["Si", 0.8334, 1.0, 0.5592], ["Si", 0.6666, 0.1665, 0.56], ["Si", 0.834, 0.5005, 0.5595], ["Si", 0.0009, 0.8331, 0.5592], ["Si", 0.9999, 0.3335, 0.5596], ["C", 0.1667, 0.5, 0.5454], ["C", 0.3333, 0.8333, 0.5454], ["C", 0.1667, 1.0, 0.5454], ["C", 0.3333, 0.3333, 0.5454], ["C", 0.5, 0.6667, 0.5454], ["C", 0.5, 0.1667, 0.5454], ["C", 0.6667, 0.5, 0.5454], ["C", 0.8333, 0.8333, 0.5454], ["C", 0.6667, 1.0, 0.5454], ["C", 0.8333, 0.3333, 0.5454], ["C", 0.0, 0.6667, 0.5454], ["C", 0.0, 0.1667, 0.5454], ["Si", 0.1667, 0.5, 0.5028], ["Si", 0.3333, 0.8333, 0.5028], ["Si", 0.1667, 1.0, 0.5028], ["Si", 0.3333, 0.3333, 0.5028], ["Si", 0.5, 0.6667, 0.5028], ["Si", 0.5, 0.1667, 0.5028], ["Si", 0.6667, 0.5, 0.5028], ["Si", 0.8333, 0.8333, 0.5028], ["Si", 0.6667, 1.0, 0.5028], ["Si", 0.8333, 0.3333, 0.5028], ["Si", 0.0, 0.6667, 0.5028], ["Si", 0.0, 0.1667, 0.5028], ["C", 0.1667, 0.6667, 0.4886], ["C", 0.3333, 0.0, 0.4886], ["C", 0.1667, 0.1667, 0.4886], ["C", 0.3333, 0.5, 0.4886], ["C", 0.5, 0.8333, 0.4886], ["C", 0.5, 0.3333, 0.4886], ["C", 0.6667, 0.6667, 0.4886], ["C", 0.8333, 0.0, 0.4886], ["C", 0.6667, 0.1667, 0.4886], ["C", 0.8333, 0.5, 0.4886], ["C", 0.0, 0.8333, 0.4886], ["C", 0.0, 0.3333, 0.4886], ["Si", 0.1667, 0.6667, 0.4462], ["Si", 0.3333, 0.0, 0.4462], ["Si", 0.1667, 0.1667, 0.4462], ["Si", 0.3333, 0.5, 0.4462], ["Si", 0.5, 0.8333, 0.4462], ["Si", 0.5, 0.3333, 0.4462], ["Si", 0.6667, 0.6667, 0.4462], ["Si", 0.8333, 0.0, 0.4462], ["Si", 0.6667, 0.1667, 0.4462], ["Si", 0.8333, 0.5, 0.4462], ["Si", 0.0, 0.8333, 0.4462], ["Si", 0.0, 0.3333, 0.4462], ["C", 1.0, 0.5, 0.4322], ["C", 0.1667, 0.8333, 0.4322], ["C", 0.0, 0.0, 0.4322], ["C", 0.1667, 0.3333, 0.4322], ["C", 0.3333, 0.6667, 0.4322], ["C", 0.3333, 0.1667, 0.4322], ["C", 0.5, 0.5, 0.4322], ["C", 0.6667, 0.8333, 0.4322], ["C", 0.5, 1.0, 0.4322], ["C", 0.6667, 0.3333, 0.4322], ["C", 0.8333, 0.6667, 0.4322], ["C", 0.8333, 0.1667, 0.4322], ["Si", 1.0, 0.5, 0.3896], ["Si", 0.1667, 0.8333, 0.3896], ["Si", 0.0, 0.0, 0.3896], ["Si", 0.1667, 0.3333, 0.3896], ["Si", 0.3333, 0.6667, 0.3896], ["Si", 0.3333, 0.1667, 0.3896], ["Si", 0.5, 0.5, 0.3896], ["Si", 0.6667, 0.8333, 0.3896], ["Si", 0.5, 1.0, 0.3896], ["Si", 0.6667, 0.3333, 0.3896], ["Si", 0.8333, 0.6667, 0.3896], ["Si", 0.8333, 0.1667, 0.3896], ["C", 0.1667, 0.6667, 0.3754], ["C", 0.3333, 0.0, 0.3754], ["C", 0.1667, 0.1667, 0.3754], ["C", 0.3333, 0.5, 0.3754], ["C", 0.5, 0.8333, 0.3754], ["C", 0.5, 0.3333, 0.3754], ["C", 0.6667, 0.6667, 0.3754], ["C", 0.8333, 0.0, 0.3754], ["C", 0.6667, 0.1667, 0.3754], ["C", 0.8333, 0.5, 0.3754], ["C", 0.0, 0.8333, 0.3754], ["C", 0.0, 0.3333, 0.3754], ["H", 0.1667, 0.6667, 0.3514], ["H", 0.3333, 0.0, 0.3514], ["H", 0.1667, 0.1667, 0.3514], ["H", 0.3333, 0.5, 0.3514], ["H", 0.5, 0.8333, 0.3514], ["H", 0.5, 0.3333, 0.3514], ["H", 0.6667, 0.6667, 0.3514], ["H", 0.8333, 0.0, 0.3514], ["H", 0.6667, 0.1667, 0.3514], ["H", 0.8333, 0.5, 0.3514], ["H", 0.0, 0.8333, 0.3514], ["H", 0.0, 0.3333, 0.3514], ["Si", 0.9963, 0.4913, 0.9993], ["Si", 0.1596, 0.8274, 0.0003], ["Si", 0.9984, 0.998, 0.9971], ["Si", 0.1645, 0.3296, 0.0019], ["Si", 0.3305, 0.6657, 0.9994], ["Si", 0.3311, 0.1678, 0.001], ["Si", 0.4962, 0.4996, 0.0009], ["Si", 0.6608, 0.827, 0.0004], ["Si", 0.4934, 0.9992, 0.9994], ["Si", 0.6649, 0.3313, 0.9965], ["Si", 0.8274, 0.6654, 0.0013], ["Si", 0.8263, 0.1606, 0.0024], ["C", 0.1624, 0.6612, 0.0133], ["C", 0.3266, 0.9974, 0.0141], ["C", 0.1626, 0.1625, 0.0144], ["C", 0.3302, 0.4997, 0.0144], ["C", 0.4964, 0.8324, 0.0134], ["C", 0.5006, 0.3335, 0.0132], ["C", 0.6619, 0.6632, 0.0155], ["C", 0.8305, 0.9949, 0.0131], ["C", 0.6617, 0.1658, 0.0137], ["C", 0.8312, 0.4972, 0.0126], ["C", 0.9959, 0.8322, 0.0138], ["C", 0.9964, 0.3282, 0.0146], ["Si", 0.1658, 0.6653, 0.0562], ["Si", 0.3318, 0.9994, 0.0564], ["Si", 0.1653, 0.1649, 0.0566], ["Si", 0.3331, 0.5005, 0.0567], ["Si", 0.4993, 0.8331, 0.0562], ["Si", 0.5011, 0.3336, 0.0562], ["Si", 0.6656, 0.6659, 0.0571], ["Si", 0.8333, 0.9986, 0.0562], ["Si", 0.6653, 0.1671, 0.0563], ["Si", 0.8325, 0.4988, 0.0559], ["Si", 0.9995, 0.834, 0.0563], ["Si", 0.9995, 0.3329, 0.0569], ["C", 0.1667, 0.5, 0.0706], ["C", 0.3333, 0.8333, 0.0706], ["C", 0.1667, 1.0, 0.0706], ["C", 0.3333, 0.3333, 0.0706], ["C", 0.5, 0.6667, 0.0706], ["C", 0.5, 0.1667, 0.0706], ["C", 0.6667, 0.5, 0.0706], ["C", 0.8333, 0.8333, 0.0706], ["C", 0.6667, 1.0, 0.0706], ["C", 0.8333, 0.3333, 0.0706], ["C", 0.0, 0.6667, 0.0706], ["C", 0.0, 0.1667, 0.0706], ["Si", 0.1667, 0.5, 0.1132], ["Si", 0.3333, 0.8333, 0.1132], ["Si", 0.1667, 1.0, 0.1132], ["Si", 0.3333, 0.3333, 0.1132], ["Si", 0.5, 0.6667, 0.1132], ["Si", 0.5, 0.1667, 0.1132], ["Si", 0.6667, 0.5, 0.1132], ["Si", 0.8333, 0.8333, 0.1132], ["Si", 0.6667, 1.0, 0.1132], ["Si", 0.8333, 0.3333, 0.1132], ["Si", 0.0, 0.6667, 0.1132], ["Si", 0.0, 0.1667, 0.1132], ["C", 0.1667, 0.6667, 0.1274], ["C", 0.3333, 0.0, 0.1274], ["C", 0.1667, 0.1667, 0.1274], ["C", 0.3333, 0.5, 0.1274], ["C", 0.5, 0.8333, 0.1274], ["C", 0.5, 0.3333, 0.1274], ["C", 0.6667, 0.6667, 0.1274], ["C", 0.8333, 0.0, 0.1274], ["C", 0.6667, 0.1667, 0.1274], ["C", 0.8333, 0.5, 0.1274], ["C", 0.0, 0.8333, 0.1274], ["C", 0.0, 0.3333, 0.1274], ["Si", 0.1667, 0.6667, 0.1698], ["Si", 0.3333, 0.0, 0.1698], ["Si", 0.1667, 0.1667, 0.1698], ["Si", 0.3333, 0.5, 0.1698], ["Si", 0.5, 0.8333, 0.1698], ["Si", 0.5, 0.3333, 0.1698], ["Si", 0.6667, 0.6667, 0.1698], ["Si", 0.8333, 0.0, 0.1698], ["Si", 0.6667, 0.1667, 0.1698], ["Si", 0.8333, 0.5, 0.1698], ["Si", 0.0, 0.8333, 0.1698], ["Si", 0.0, 0.3333, 0.1698], ["C", 1.0, 0.5, 0.1838], ["C", 0.1667, 0.8333, 0.1838], ["C", 0.0, 0.0, 0.1838], ["C", 0.1667, 0.3333, 0.1838], ["C", 0.3333, 0.6667, 0.1838], ["C", 0.3333, 0.1667, 0.1838], ["C", 0.5, 0.5, 0.1838], ["C", 0.6667, 0.8333, 0.1838], ["C", 0.5, 1.0, 0.1838], ["C", 0.6667, 0.3333, 0.1838], ["C", 0.8333, 0.6667, 0.1838], ["C", 0.8333, 0.1667, 0.1838], ["Si", 1.0, 0.5, 0.2264], ["Si", 0.1667, 0.8333, 0.2264], ["Si", 0.0, 0.0, 0.2264], ["Si", 0.1667, 0.3333, 0.2264], ["Si", 0.3333, 0.6667, 0.2264], ["Si", 0.3333, 0.1667, 0.2264], ["Si", 0.5, 0.5, 0.2264], ["Si", 0.6667, 0.8333, 0.2264], ["Si", 0.5, 1.0, 0.2264], ["Si", 0.6667, 0.3333, 0.2264], ["Si", 0.8333, 0.6667, 0.2264], ["Si", 0.8333, 0.1667, 0.2264], ["C", 0.1667, 0.6667, 0.2406], ["C", 0.3333, 0.0, 0.2406], ["C", 0.1667, 0.1667, 0.2406], ["C", 0.3333, 0.5, 0.2406], ["C", 0.5, 0.8333, 0.2406], ["C", 0.5, 0.3333, 0.2406], ["C", 0.6667, 0.6667, 0.2406], ["C", 0.8333, 0.0, 0.2406], ["C", 0.6667, 0.1667, 0.2406], ["C", 0.8333, 0.5, 0.2406], ["C", 0.0, 0.8333, 0.2406], ["C", 0.0, 0.3333, 0.2406], ["H", 0.1667, 0.6667, 0.2646], ["H", 0.3333, 0.0, 0.2646], ["H", 0.1667, 0.1667, 0.2646], ["H", 0.3333, 0.5, 0.2646], ["H", 0.5, 0.8333, 0.2646], ["H", 0.5, 0.3333, 0.2646], ["H", 0.6667, 0.6667, 0.2646], ["H", 0.8333, 0.0, 0.2646], ["H", 0.6667, 0.1667, 0.2646], ["H", 0.8333, 0.5, 0.2646], ["H", 0.0, 0.8333, 0.2646], ["H", 0.0, 0.3333, 0.2646], ["O", 0.679, 0.0419, 0.7299], ["O", 0.3821, 0.9579, 0.8584], ["Ta", 0.7714, 0.7528, 0.6858], ["O", 0.0167, 0.5872, 0.8432], ["Ta", 0.6073, 0.2188, 0.8082], ["O", 0.2327, 0.0574, 0.7591], ["O", 0.6735, 0.3359, 0.9583], ["O", 0.3712, 0.6544, 0.7268], ["O", 0.0961, 0.5126, 0.7126], ["O", 0.144, 0.8244, 0.8161], ["O", 0.8224, 0.161, 0.9656], ["Ta", 0.5918, 0.5554, 0.8097], ["O", 0.6027, 0.8103, 0.7675], ["O", 0.8834, 0.4372, 0.9091], ["Ta", 0.0728, 0.3962, 0.747], ["O", 0.9134, 0.9542, 0.7567], ["O", 0.8376, 0.6782, 0.652], ["O", 0.0662, 0.2689, 0.7067], ["O", 0.4896, 0.4861, 0.6517], ["Ta", 0.5359, 0.0365, 0.8834], ["O", 0.8076, 0.8423, 0.9179], ["O", 0.0023, 0.5032, 0.6532], ["Lu", 0.5109, 0.8458, 0.6891], ["O", 0.3283, 0.6693, 0.8695], ["O", 0.8869, 0.9599, 0.6997], ["O", 0.3612, 0.1817, 0.652], ["Ta", 0.0442, 0.9175, 0.7353], ["O", 0.64, 0.9128, 0.8677], ["O", 0.4648, 0.1975, 0.7045], ["Ta", 0.7595, 0.994, 0.7656], ["O", 0.7944, 0.3836, 0.8126], ["Lu", 0.3836, 0.2956, 0.7476], ["Ta", 0.9996, 0.0004, 0.9139], ["Lu", 0.8657, 0.3858, 0.8588], ["O", 0.3691, 0.8271, 0.7767], ["O", 0.7793, 0.6382, 0.7979], ["Ta", 0.3925, 0.658, 0.7671], ["O", 0.6562, 0.3533, 0.8712], ["Ta", 0.6487, 0.3589, 0.9123], ["O", 0.9026, 0.2123, 0.7571], ["Ta", 0.8937, 0.2809, 0.9327], ["O", 0.6072, 0.6001, 0.8533], ["Ta", 0.7353, 0.2493, 0.7427], ["O", 0.1787, 0.5515, 0.7769], ["O", 0.5312, 0.3614, 0.8134], ["Lu", 0.9154, 0.5337, 0.6919], ["O", 0.5891, 0.277, 0.7629], ["O", 0.4875, 0.9965, 0.6552], ["O", 0.2109, 0.3421, 0.7548], ["O", 0.6606, 0.35, 0.6517], ["Ta", 0.3093, 0.3301, 0.9356], ["Lu", 0.1729, 0.7717, 0.8646], ["O", 0.1529, 0.3121, 0.6523], ["O", 0.4933, 0.401, 0.9156], ["Ta", 0.6586, 0.6694, 0.9349], ["O", 0.4788, 0.6745, 0.8176], ["O", 0.9621, 0.2587, 0.8497], ["O", 0.3342, 0.1836, 0.9639], ["O", 0.4765, 0.0058, 0.9639], ["O", 0.6495, 0.7986, 0.9641], ["O", 0.8459, 0.1578, 0.6536], ["Ta", 0.3219, 0.0115, 0.6817], ["O", 0.7541, 0.5764, 0.9137], ["O", 0.2099, 0.157, 0.9136], ["O", 0.9883, 0.4702, 0.9618], ["O", 0.3554, 0.8986, 0.7073], ["O", 0.8214, 0.0048, 0.809], ["Ta", 0.9825, 0.1349, 0.6759], ["O", 0.3529, 0.6691, 0.6564], ["O", 0.4764, 0.1478, 0.9071], ["O", 0.8146, 0.6678, 0.9647], ["O", 0.4027, 0.0806, 0.8068], ["Lu", 0.2617, 0.4808, 0.6875], ["O", 0.3915, 0.3937, 0.7054], ["O", 0.6847, 0.8328, 0.6538], ["O", 0.9829, 0.1898, 0.9163], ["Lu", 0.9738, 0.6521, 0.9339], ["O", 0.0775, 0.7885, 0.7599], ["Lu", 0.3115, 0.9981, 0.9373], ["O", 0.1869, 0.8662, 0.6534], ["O", 0.6944, 0.5309, 0.6979], ["O", 0.9393, 0.0061, 0.8718], ["O", 0.1476, 0.8156, 0.9636], ["O", 0.3287, 0.6667, 0.9618], ["Ta", 0.3253, 0.6643, 0.9195], ["O", 0.5218, 0.6784, 0.9065], ["O", 0.6652, 0.108, 0.7845], ["O", 0.77, 0.3138, 0.7045], ["Ta", 0.8326, 0.0665, 0.8478], ["O", 0.9325, 0.7494, 0.7104], ["O", 0.7263, 0.1792, 0.9067], ["Ta", 0.5319, 0.3704, 0.6802], ["O", 0.1551, 0.6635, 0.9093], ["O", 0.1754, 0.327, 0.9654], ["Lu", 0.9637, 0.5983, 0.7956], ["O", 0.4351, 0.8806, 0.9118], ["O", 0.6726, 0.1371, 0.8451], ["Ta", 0.2649, 0.9212, 0.7846], ["O", 0.0061, 0.0003, 0.9596], ["O", 0.0216, 0.0166, 0.6497], ["O", 0.8988, 0.4384, 0.7562], ["O", 0.2655, 0.4617, 0.9152], ["O", 0.0807, 0.8731, 0.9058], ["O", 0.4731, 0.5204, 0.7729], ["Ta", 0.5147, 0.7095, 0.8596], ["O", 0.492, 0.5063, 0.9635], ["O", 0.1686, 0.0253, 0.7027], ["O", 0.614, 0.7272, 0.7058]]}, "definitions": "The barrier for holes is the channel's valence edge less the insulator's, and that for electrons is the insulator's conduction edge less the channel's. By our own rule, the glass's valence edge passes over one filled level for every 20 anions, which in oxides usually puts it 0.2 to 0.7 eV under the highest, and with nitrogen can put it further. Its conduction edge passes over up to as many empty levels that are spread over fewer than ten atoms.", "run_times": ["r²SCAN and HSE06 on the channel's crystal (8 atoms): 8 s on 16 vCPUs (Intel Xeon).", "melt, quench and vibrations of the glass with PET-MAD, 6 runs (96 atoms): 981 to 3,598 s each on 4 vCPUs (AMD EPYC, Intel Xeon).", "r²SCAN relaxation of the glass in the DFT code, 6 runs (96 atoms): 207 to 634 s each on 16 vCPUs (AMD EPYC, Intel Xeon).", "levels of the glass in the DFT code, once with HSE06 and twice with dielectric-dependent PBE0, 6 runs (96 atoms): 291 to 834 s each on 16 vCPUs (AMD EPYC, Intel Xeon).", "melt and quench of the insulator on the channel with PET-MAD, 10 runs (276 atoms): 590 to 1,591 s each on 16 vCPUs (AMD EPYC, Intel Xeon).", "r²SCAN relaxation of the stack in the DFT code, 10 runs (372 atoms): 273 to 892 s each on 16 vCPUs (Intel Xeon)."]}